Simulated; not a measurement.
{"formula": "BaTi4(PO4)6", "space_group": "R-3", "property": "dielectric response", "method": {"name": "r²SCAN perturbation theory, at 0 K", "program": "dft", "known_error": "In our tests against measurements, in r²SCAN, electronic permittivities under 5, in transition metals' compounds, were typically 10% off (4 crystals), and static ones under 20 were 4% off (85, mostly measured at room temperature)."}, "notes": ["The indices and the reflectance, at normal incidence, hold well below the gap and above the vibrations, and the polarisability is by Clausius and Mossotti's relation. A single permittivity is a mean over directions, and the single index and the reflectance follow from the mean electronic permittivity. The principal indices are listed lowest first, and the birefringence is their spread.", "Tensors have x along a and y in the plane of a and b, and a Born tensor is that of the atom at its site's listed position, with a row for each direction of the field. An element's sites are numbered in the structure's order.", "The listed frequencies are harmonic, at Γ and transverse, with each degenerate set given once. Stability away from Γ wasn't calculated.", "The remaining notes are on the crystal's structure and ground state.", "In a wide-gap oxide of Ti, V, Nb, Ta, Mo or W, the gap in r²SCAN is typically 0 to 15% below the measured edge of absorption, by our tests."], "values": {"static_permittivity": 15.1, "electronic_permittivity": 3.59, "ionic_permittivity": 11.5, "refractive_index": 1.9, "principal_refractive_indices": [1.887, 1.887, 1.914], "birefringence": 0.027, "reflectance_below_the_gap": 0.096, "electronic_polarisability_Å3_per_formula_unit": 51.2, "static_permittivity_tensor": [[15.7, 0, 0], [0, 15.7, 0], [0, 0, 13.9]], "electronic_permittivity_tensor": [[3.56, 0, 0], [0, 3.56, 0], [0, 0, 3.66]], "born_charges_e": [{"site": "Ba", "mean": 2.85, "tensor": [[2.52, -0.04, 0], [0.04, 2.52, 0], [0, 0, 3.51]]}, {"site": "Ti1", "mean": 5.98, "tensor": [[5.61, -0.11, 0], [0.11, 5.61, 0], [0, 0, 6.73]]}, {"site": "Ti2", "mean": 5.85, "tensor": [[5.98, -0.73, 0], [0.73, 5.98, 0], [0, 0, 5.58]]}, {"site": "P", "mean": 4.8, "tensor": [[4.81, 0.15, 1.07], [-0.8, 4.87, -0.2], [0.84, 0.61, 4.71]]}, {"site": "O1", "mean": -2.41, "tensor": [[-2.23, 1.28, -0.53], [1.26, -2.68, 0.87], [-0.7, 1.1, -2.33]]}, {"site": "O2", "mean": -2.26, "tensor": [[-1.57, 0.78, -0.99], [0.9, -2.45, 1.62], [-0.87, 1.31, -2.77]]}, {"site": "O3", "mean": -2.39, "tensor": [[-1.48, 0.89, 0.54], [1.09, -3.87, -1.56], [0.69, -1.47, -1.83]]}, {"site": "O4", "mean": -2.15, "tensor": [[-1.61, 0.48, 0.56], [0.56, -2.37, -1.05], [0.6, -1.09, -2.46]]}], "infrared_active_frequencies_cm-1": [56, 123, 129, 156, 176, 177, 231, 242, 251, 287, 290, 298, 313, 328, 335, 348, 372, 429, 439, 483, 533, 556, 582, 585, 626, 645, 973, 990, 1001, 1010, 1051, 1054, 1193, 1198], "permittivity_that_each_adds": [2.12, 0.01, 0.04, 0.11, 0.1, 0.25, 0.0, 0.52, 0.97, 0.02, 0.71, 0.4, 0.09, 1.37, 3.02, 0.3, 0.01, 0.07, 0.0, 0.01, 0.06, 0.0, 0.05, 0.01, 0.02, 0.01, 0.49, 0.39, 0.34, 0.0, 0.0, 0.01, 0.0, 0.02], "other_optical_frequencies_cm-1": [93, 130, 150, 155, 173, 187, 191, 195, 217, 224, 279, 294, 304, 326, 350, 396, 417, 426, 452, 452, 528, 565, 592, 609, 634, 666, 979, 989, 997, 1003, 1013, 1053, 1080, 1218], "highest_polar_longitudinal_frequency_cm-1": 1238}, "structure": {"cell": {"a": 8.296, "c": 23.272}, "sites": [["Ba", "3a", 0, 0, 0], ["Ti", "6c", 0, 0, 0.151], ["Ti", "6c", 0, 0, 0.3521], ["P", "18f", 0.0002, 0.283, 0.7488], ["O", "18f", 0.0091, 0.1893, 0.0954], ["O", "18f", 0.0324, 0.8304, 0.1961], ["O", "18f", 0.0668, 0.2156, 0.3971], ["O", "18f", 0.0797, 0.2203, 0.6997]], "relaxed_in": "r²SCAN", "starting_structure": "a calculated one from the Materials Cloud three-dimensional crystals database, as copied in the data set Massive Atomic Diversity"}, "ground_state": {"method": "r²SCAN", "program": "dft", "energy_above_hull_meV_per_atom": 0, "magnetic_order": "none"}, "notes_on_the_results": {"notes": ["Of the 11.5 that the ions add to the mean permittivity, 3.02 comes from the vibration at 335 cm⁻¹ (kinetic energy 59% O and 38% Ti), 2.12 from that at 56 cm⁻¹ (78% Ba and 14% O) and 1.37 from that at 328 cm⁻¹ (69% O and 27% Ti). The polar vibrations' mean frequency, weighted by what each adds and taken over inverse squares, is 122 cm⁻¹.", "The lowest optical vibration's kinetic energy is 78% Ba and 14% O, and the highest one's 65% O and 34% P.", "The structure's symmetry forbids piezoelectricity."]}, "run_times": {"this_property": ["r²SCAN DFPT Γ-point phonons, permittivity and Born charges with their ground state (35 atoms, 25 k-points, further k-points of its own for the field's response): 85 s on 16 vCPUs (AMD EPYC)."]}}